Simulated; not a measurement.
{"formula": "PbSe", "space_group": "P6_3mc", "property": "band gap under pressure", "method": {"name": "r²SCAN+rVV10, from cells of slightly less and more volume with the shape and atoms relaxed, at 0 K", "program": "dft", "known_error": "In our tests of r²SCAN on nine mostly stiff crystals without moments, the gap's dE/d ln V was on average 1.0 eV from the measured one and its dE/dP 7 meV per GPa, though a soft crystal's error per GPa can be many times that."}, "notes": ["The remaining notes are on the crystal's structure and ground state.", "Without spin–orbit coupling, the gap in r²SCAN+rVV10 of a compound of Pb, Bi or Po can be far wider than the real one, as it is in PbTe and Bi₂Te₃.", "With spin–orbit coupling a gap in r²SCAN+rVV10 is usually too narrow, so it needn't be nearer the real one than the gap without."], "caution": "Some of these results are doubtful; see the notes after them.", "values": {"gap_slope_with_pressure_meV_per_GPa": null, "gap_slope_with_log_volume_eV": null, "least_direct_gap_slope_with_log_volume_eV": null, "hydrostatic_bulk_modulus_GPa": 34.9}, "measured": ["Measured on PbSe (Fm-3m): bulk modulus 48.5 GPa.", "Measured on PbSe (cubic, Fm-3m): bulk modulus 47.7 GPa (from single-crystal elastic constants).", "Measured on PbSe (cubic, Fm-3m): bulk modulus 47.7 GPa (from elastic constants)."], "structure": {"cell": {"a": 4.234, "c": 7.625}, "sites": [["Pb", "2a", 0, 0, 0], ["Se", "2b", "1/3", "2/3", 0.2243]], "relaxed_in": "r²SCAN+rVV10", "starting_structure": "a calculated one from the Alexandria database"}, "ground_state": {"method": "r²SCAN+rVV10", "program": "dft", "energy_above_hull_meV_per_atom": 56, "band_gap_eV": 0.34, "band_gap_with_spin_orbit_eV": 0.0, "magnetic_order": "none"}, "notes_on_the_results": {"notes": ["With 1% less and more volume (steps of 0.01 in ln V), and the shape and atoms relaxed, the pressure changes by +0.36 and −0.34 GPa, which is a bulk modulus of 34.9 GPa. Each 1% of volume changes a by 0.25% and c by 0.50%.", "The r²SCAN+rVV10 gap changes by −75 meV when squeezed and by +51 meV when stretched. Those make no single slope. The squeezed side alone gives a dE/d ln V of 7.45 eV and the stretched side 5.13, and neither counts as a result.", "The least direct gap changes by −120 meV when squeezed and by +102 meV when stretched. Those make no single slope. The squeezed side alone gives a dE/d ln V of 12.02 eV and the stretched side 10.21, and neither counts as a result.", "Spin–orbit coupling closes the gap in r²SCAN+rVV10, so these values, which leave it out, may be far off.", "The remaining notes are on the crystal's structure and ground state.", "The crystal lies 56 meV per atom above another structure of this formula, a measured one (COD 9011360) in space group Fm-3m."]}, "run_times": {"this_property": ["r²SCAN+rVV10 relaxation in a fixed cell, 7 runs (4 atoms, 405 k-points): from 11 s (1 step) to 37 s (4 steps) on 4 vCPUs (Intel Xeon), summing to 2.9 min.", "r²SCAN+rVV10 single point with band energies, 3 runs (4 atoms, 256 k-points, bands at 42 k-points): 9 to 13 s each on 4 vCPUs (Intel Xeon), summing to 31 s.", "Together these used 13 vCPU-minutes."]}}